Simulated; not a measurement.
{"formula": "ZrNiIrAl", "space_group": "F-43m", "property": "band gap", "method": {"name": "HSE06, without phonons or spin–orbit coupling", "program": "dft", "known_error": "In our tests on 44 magnetic insulators of 3d metals, HSE06 missed the measured gap, mostly an edge of absorption, by 0.7 eV on average, and was usually too wide."}, "notes": ["Whether the gap is direct is judged in the zone of the magnetic cell, which is twice as large as the crystal's primitive cell and folds its bands.", "HSE06 can open a false gap in a magnetic chalcogenide, pnictide or intermetallic compound of V, Cr, Fe, Co or Ni that is really a metal, or make a real gap far too wide: in one of our tests three times the measured one.", "HSE06 with spin–orbit coupling isn't set up here for magnets.", "Spin–orbit coupling, which is left out, may change this gap.", "The remaining notes are on the crystal's structure and ground state.", "The ground state's two gaps alone don't show whether spin–orbit coupling has inverted the bands.", "r²SCAN can choose the wrong magnetic order, or give one to a crystal that really has none."], "caution": "The crystal's structure or ground state is in some doubt; see the notes after the results.", "structure": {"cell": {"a": 6.232}, "sites": [["Zr", "4a", 0, 0, 0], ["Ni", "4c", 0.25, 0.25, 0.25], ["Ir", "4d", 0.75, 0.75, 0.75], ["Al", "4b", 0.5, 0.5, 0.5]], "relaxed_in": "r²SCAN", "starting_structure": "a calculated one from the Alexandria database"}, "values": {"band_gap_eV": 1.1, "gap_type": "indirect", "least_direct_gap_eV": 1.28, "band_gap_with_spin_orbit_eV": null, "sizes_of_the_largest_moments_within_atomic_spheres_μB": {"Ni": 1.06}}, "ground_state": {"method": "r²SCAN", "program": "dft", "energy_above_hull_meV_per_atom": 21, "band_gap_eV": 0.18, "band_gap_with_spin_orbit_eV": 0.12, "magnetic_order": "antiferromagnetic"}, "notes_on_the_results": {"notes": ["The remaining notes are on the crystal's structure and ground state.", "Calculated moments can open a gap as narrow as this crystal's in one that is really a metal, as r²SCAN's do in TaSe₂, though a real gap may also be wider."]}, "run_times": {"this_property": ["HSE06 single point with band energies, 2 runs (8 atoms, 64 k-points, spin-polarised): 21 s (bands at 6 k-points) and 25 s (bands at 8 k-points) on 16 vCPUs (AMD EPYC)."]}}